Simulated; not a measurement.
{"formula": "ErH3", "space_group": "Fm-3m", "property": "optical response and colour of a metal", "method": {"name": "r²SCAN", "program": "our DFT code", "known_error": "In our tests on 21 metals, its reflectance near 633 nm missed the measured one by 4 percentage points in the median, but by 19 to 28 in copper, TiN and AuAl₂, and in an earlier test by 38 in VN."}, "notes": ["The spectrum is that of independent particles, without local fields or spin–orbit coupling. The free electrons' damping isn't calculated, but taken as 0.1 eV. The transitions between bands are smeared by 0.1 eV, and their lifetimes, which would smooth peaks and dips, are left out.", "A reflectance is a flat surface's at normal incidence, and the colour is that of its mirror reflection in daylight. They and ε are means over polarisations. The film is free-standing and has that mean ε, and the sunlight is AM1.5G. The sphere is far smaller than the wavelength, and a value for a range is a mean over photon energy.", "The 4f electrons of Er are held in the core, so every transition from or to them is missing.", "The lowest plasmon is taken as the first energy at which ε₁ rises through zero with an ε₂ under 2, or under 5 if that zero is sharp. The strongest peak of energy loss can lie far higher. Over 8 eV ε₁ often grazes zero, so the plasmon can be many eV wide, and another zero could have counted. Its energy hasn't been tested against measurement.", "The remaining notes are on the crystal's structure and ground state.", "Er is calculated as trivalent, with its 4f electrons held in the core, so their moment and levels are left out. Its PAW file is pslibrary's, regenerated with an added f projector that was set by agreement with VASP."], "caution": "The crystal's structure or ground state is in some doubt; see the notes after the results.", "structure": {"cell": {"a": 5.067}, "sites": [["Er", "4a", 0, 0, 0], ["H", "4b", 0.5, 0.5, 0.5], ["H", "8c", 0.25, 0.25, 0.25]], "relaxed_in": "r²SCAN", "starting_structure": "a calculated one from the Open Quantum Materials Database"}, "values": {"unscreened_plasma_energy_of_free_electrons_eV": 1.6, "lowest_plasmon_eV": 11.75, "interband_onset_eV": null, "reflectance_percent": {"450 nm": 39, "550 nm": 40, "633 nm": 42, "650 nm": 42}, "permittivity_at_633_nm": {"ε1": 10, "ε2": 14}, "interband_ε2": {"0.5 eV": 17, "0.75 eV": 8.9, "1 eV": 6.7, "1.25 eV": 6.4, "1.5 eV": 7.1, "2 eV": 14, "3 eV": 11, "5 eV": 6.1}, "colour_CIELAB": {"L*": 69, "a*": 2, "b*": 1, "C*": 3}, "sunlight_absorbed_by_an_opaque_piece_percent": 62, "daylight_through_a_10_nm_film_percent": 34, "absorption_of_a_small_sphere_in_water_um2_per_um3": {"400 to 700 nm": 13, "700 to 1350 nm": 3.8}, "mean_interband_ε2_from_800_to_2500_nm": 8.2}, "ground_state": {"method": "r²SCAN", "program": "our DFT code", "energy_above_hull_meV_per_atom": 91, "magnetic_order_without_4f_moments": "none"}, "repeats": [{"of": "a metal's optical spectrum", "report": ["Where the record gives no value, any figure that this repeat has for it isn't a value either.", "Optical spectrum by independent particles, in VASP with r²SCAN, on the structure that r²SCAN relaxed in our DFT code, without local fields or spin–orbit coupling. It takes from our DFT code what the highest bands add to ε₁. The free electrons' damping isn't calculated, but taken as 0.1 eV.", "The free electrons' plasma energy is 1.67 eV. The mean ε₁ first rises through zero at 0.49 eV, but with an ε₂ of 18 that is too damped to count as a plasmon. The lowest zero that is sharp, or has little loss, is the plasmon at 11.74 eV.", "The transitions between bands give a mean ε₂ of 15 at 0.5 eV, 6.9 at 1 eV, 15 at 2 eV, 11 at 3 eV and 6.0 at 5 eV. Up to 8 eV, it has a peak of 15 at 2.0 eV. It is already over 1 at 0.3 eV, the lowest energy that is looked at, so no onset is given. A clear window, in which it stays under 1 just above the plasmon, is looked for only where the plasmon lies under 5 eV.", "At 633 nm (1.96 eV) the mean ε is 11 + 15i, which carries no surface plasmon at this wavelength, so that the quality −ε₁/ε₂ counts as 0, and a flat surface reflects 43%, as a mean over polarisations.", "It reflects 37% at 450 nm, 37% at 550 nm and 43% at 650 nm, with a dip to 36% at 459 nm. In daylight that is a lightness L* of 69, with a* = 3 (red is positive and green negative) and b* = 2 (yellow is positive and blue negative), for a chroma of 4.", "An opaque piece absorbs 62% of sunlight (AM1.5G), and a free film 10 nm thick would pass 34% of daylight.", "A sphere of it in water, far smaller than the wavelength, has a cross-section for absorption, in μm² for each μm³, of 13 from 400 to 700 nm and 4.0 from 700 to 1350 nm, as means over photon energy. Between 0.5 and 5 eV its most prominent peak is at 2.23 eV, where it is 13 and ε is 5.8 + 11i. By 5 eV it has risen further, to 57. The sphere's plasmon needs ε₁ near −3.5 and a small ε₂.", "From 800 to 2500 nm the transitions between bands give a mean ε₂ of 8.6. Within that range their ε₂ is 15 at 0.5 eV, 10 at 0.75 eV, 6.9 at 1 eV, 6.4 at 1.25 eV and 7.2 at 1.5 eV.", "These values are from the mean of the spectra on several k-meshes, whose plasma energies are 1.7, 1.7 and 1.7 eV.", "The f projector that our DFT code uses for Er was set by agreement with VASP, so the two codes aren't wholly independent here."]}], "notes_on_the_results": {"notes": ["The mean ε₁ first rises through zero at 0.49 eV, but with an ε₂ of 19 that is too damped to count as a plasmon. The lowest zero that is sharp, or has little loss, is the plasmon at 11.75 eV.", "Up to 8 eV, the mean ε₂ of the transitions between bands has a local peak of 14 at 2.0 eV. It is already over 1 at 0.3 eV, the lowest energy that is looked at, so no onset is given. A clear window, in which it stays under 1 just above the plasmon, is looked for only where the plasmon lies under 5 eV.", "The absorption of a small sphere of it in water has no strong, clear peak between 0.5 and 5 eV, but rises to 58 μm² per μm³ by 5 eV. The sphere's plasmon needs ε₁ near −3.5 and a small ε₂.", "The remaining notes are on the crystal's structure and ground state.", "The crystal lies 91 meV per atom above another structure of this formula, one from the Materials Project in space group P-3c1."]}, "run_times": {"this_property": ["Our DFT code, r²SCAN single point with independent-particle optics (4 atoms, 12×12×12 k-mesh, 27 bands, k·p interpolation between the k-points): 15 s on 4 vCPUs (AMD EPYC)."]}}